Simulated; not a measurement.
{"material": "amorphous Al₅₃B₄₀Si₇ oxide", "family": "silicate glasses and oxynitrides", "design": {"base": "Al", "second": "B", "second_percent": 40, "third": "Si", "third_percent": 7, "fourth": null, "fourth_percent": 0, "nitrogen": 0}, "nominal_atomic_percent": {"Al": 20.91, "B": 15.78, "O": 60.55, "Si": 2.76}, "method": "The learned potential PET-MAD-S 1.6 cooled 6 melts of about 99 atoms (starting temperature 3400 to 3800 K) at 94 to 100 K/ps, with its pressure corrected to DFT's, to 45% of their starting temperature, and then to 300 K in a few ps. r²SCAN+rVV10 then relaxed each glass's atoms and volume at 0 K. Springs kept the hot anions from pairing. So fast a quench leaves more disorder than a real glass has, and the composition may really crystallise or unmix. VASP then calculated the cells in r²SCAN+rVV10 at one k-point, without spin. A learned potential proposes how the ions follow a strain or a field, and directions in which it slides are pinned. That can leave one cell's modulus a fifth too high. The moduli are Voigt's averages, an upper bound. Neighbours are counted within 1.32 times the cation's usual distance to its three nearest anions, and their means are over the cations. The mean bond length averages each kind of bond's median. The formation energy is from the elements' crystals and molecules, with no correction. The electrons' responses are plain r²SCAN's. The spectrum is of independent electrons on a finer mesh, with the empty bands raised by HSE06's shift. Tauc's line is fitted where α is 30,000 to 200,000 per cm, and no gap is given where it ends well below the cells' lowest transitions. The index is at 633 nm, from ε∞ in a finite field, with that spectrum's dispersion.", "check_against_measurements": {"summary": "Against measurements on dense films and bulk glasses of oxides and oxynitrides, this method's mean error, and its root-mean-square error in a change, were: density 1% low and 5% (45 cases); Young's modulus 18% low and 21% (29 cases); index 1% high and 3% (34 cases); dielectric constant κ 3% low and 37% (76 cases); Tauc gap 13% low and 23% (31 cases, and 1 with no value). Over amorphous materials of all sorts, they were 1% high and 2% for 50 bond lengths, and 1% high and 13% for 53 coordination numbers. No formation energy or thermal conductivity was compared.", "properties": {"density": {"bar": "met", "least_change_taken_as_resolved": "12%"}, "Young's modulus": {"bar": "missed, with an error in a change of 21% (23% among films), against a bar of 11% and 64% for predicting no change", "least_change_taken_as_resolved": "26%"}, "refractive index": {"bar": "missed, with an error in a change of 4.1% among films, against a bar of 3.5% and 19% for predicting no change", "least_change_taken_as_resolved": "7%"}, "dielectric constant κ": {"bar": "missed, with an error in a change of 37% (45% among films), against a bar of 15% and 90% for predicting no change", "least_change_taken_as_resolved": "57%"}, "Tauc gap": {"bar": "missed, with an error in a change of 23%, against a bar of 9% and 39% for predicting no change", "least_change_taken_as_resolved": "26%"}, "mean bond length": {"bar": "missed, with an error in a change of 2.7% among films, against a bar of 2% and 22% for predicting no change", "least_change_taken_as_resolved": "4%"}, "mean coordination number": {"bar": "missed, with an error in a change of 13% (15% among films), against a bar of 10% and 69% for predicting no change", "least_change_taken_as_resolved": "17%"}}}, "density_g_per_cm3": {"mean": 2.553, "standard_error": 0.034, "cells": 6}, "youngs_modulus_gpa": {"mean": 92.926, "standard_error": 1.875, "cells": 5}, "refractive_index": {"mean": 1.57, "standard_error": 0.009, "cells": 4}, "static_dielectric_constant": {"mean": 5.754, "standard_error": 0.224, "cells": 4}, "tauc_gap_ev": {"mean": 6.628, "standard_error": 0.06, "cells": 4}, "mean_coordination": {"mean": 3.936, "standard_error": 0.025, "cells": 6}, "mean_bond_length_angstrom": {"mean": 1.657, "standard_error": 0.004, "cells": 6}, "formation_energy_ev_per_atom": {"mean": -2.896, "standard_error": 0.005, "cells": 6}, "neighbours": {"Al": {"O": {"number": 4.548, "median_distance_angstrom": 1.805}}, "B": {"O": {"number": 3.106, "median_distance_angstrom": 1.379}}, "O": {"Al": {"number": 1.562, "median_distance_angstrom": 1.805}, "B": {"number": 0.809, "median_distance_angstrom": 1.379}, "Si": {"number": 0.191, "median_distance_angstrom": 1.631}}, "Si": {"O": {"number": 4.059, "median_distance_angstrom": 1.631}}}, "spectrum": {"note": "Near and below the gap it includes the defect states that so fast a quench leaves.", "photon_energy_ev": [5.6, 6.1, 6.6, 7.1, 7.6, 8.1, 8.6, 9.1, 9.6], "epsilon_2": [0.0, 0.004, 0.024, 0.085, 0.189, 0.34, 0.558, 0.948, 1.325]}, "notes_on_the_results": {"remarks": ["Cell 5 gave no elastic constants. They came out unstable, which this method's noise can cause.", "HSE06's highest filled and lowest empty levels at Γ, which may be a defect's, lie 6.03, 5.42, 6.19, 6.08 eV apart in the cells. It puts the six levels on each side of the gap 1.15 eV further apart, on average, than r²SCAN does.", "Tauc's line is fitted to the cells' mean r²SCAN spectrum of independent electrons, raised by that much, where α is 30,000 to 200,000 cm⁻¹. α first reaches 10,000 cm⁻¹ at 6.85 eV and 100,000 cm⁻¹ at 8.35 eV.", "The cells' own indices are 1.564, 1.557, 1.596, 1.563, and those cells' mean density is 2.549 g/cm³."]}, "run_times": ["melt and quench on the learned potential PET-MAD-S 1.6, 6 runs (99 to 101 atoms): 3,081 to 4,462 s each on 4 vCPUs (AMD EPYC, Intel Xeon).", "r²SCAN+rVV10 relaxation in VASP, 6 runs (99 to 101 atoms): 193 to 344 s each on 16 vCPUs (AMD EPYC, Intel Xeon).", "r²SCAN response to a field in VASP, 4 runs (99 to 101 atoms): 423 to 827 s each on 16 vCPUs (AMD EPYC, Intel Xeon).", "r²SCAN+rVV10 force constants in VASP, 4 runs (99 to 101 atoms): 474 to 764 s each on 16 vCPUs (AMD EPYC, Intel Xeon).", "r²SCAN+rVV10 elastic constants in VASP, 5 runs (99 to 101 atoms): 482 to 695 s each on 16 vCPUs (AMD EPYC, Intel Xeon).", "HSE06 levels in VASP, 4 runs (99 to 101 atoms): 77 to 103 s each on 16 vCPUs (AMD EPYC, Intel Xeon).", "r²SCAN optical spectrum in VASP, 4 runs (99 to 101 atoms): 311 to 497 s each on 16 vCPUs (AMD EPYC, Intel Xeon).", "r²SCAN+rVV10 elastic constants in VASP, with no result: 634 s on 16 vCPUs (AMD EPYC)."]}